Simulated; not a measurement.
{"formula": "TaSnSb", "space_group": "Fddd", "property": "relaxed structure and formation energy", "method": {"name": "r²SCAN", "program": "dft", "known_error": "On compounds other than oxides and halides in our tests, it missed measured formation enthalpies by 0.06 eV per atom and volumes by 1.6% on average. Its competing phases and elements may have used any of our builds. Put on one zero, their energies agreed within 0.13 meV per atom in nine of ten, but about one magnetic run in fifty ended in another state."}, "notes": ["A learned potential took the relaxation's first steps, and DFT finished it. No distortion of lower symmetry was looked for, except any that an order of spins or orbitals brings, so the crystal may be unstable against one.", "The values with spin–orbit coupling rest on a further run, with no atom moved. All the others leave it out.", "The hull is built from a list of measured and predicted phases of these elements, in the same method. Most of those were relaxed by a learned potential and then loosely by DFT, which in a few left the potential's cell as it was.", "In our tests the cohesive energies of 22 transition metals missed by 0.4 eV per atom on average, and a compound carries its elements' errors in proportion.", "The states at the Fermi level are averaged over about 0.1 eV.", "The formation energy is relative to bcc Ta, grey Sn and rhombohedral Sb.", "Our list of phases has no other structure of this formula, so none was compared.", "r²SCAN puts grey tin, the reference for Sn, about 0.1 eV per atom too far below white tin, the metal (against the real difference in Mehl et al., arXiv:2010.07168). So a metal's formation energy can be about 0.1 eV too high for each Sn atom, as our fit to measured intermetallics also finds, with a wide scatter. That changes its energy above the hull only where elemental Sn is a competing phase."], "structure": {"origin_choice": 2, "cell": {"a": 5.524, "b": 9.858, "c": 19.448}, "sites": [["Ta", "16g", 0.125, 0.125, 0.2515], ["Sn", "16f", 0.125, 0.2937, 0.125], ["Sb", "16g", 0.125, 0.125, 0.5504]], "relaxed_in": "r²SCAN", "before_relaxation": {"source": "a calculated one from the Alexandria database", "space_group": "Fddd", "origin_choice": 2, "cell": {"a": 5.552, "b": 9.893, "c": 19.555}, "sites": [["Ta", "16g", 0.125, 0.125, 0.2513], ["Sn", "16f", 0.125, 0.2941, 0.125], ["Sb", "16g", 0.125, 0.125, 0.55]]}}, "values": {"formation_energy_eV_per_atom": -0.078, "energy_above_hull_meV_per_atom": 55, "cohesive_energy_eV_per_atom": 4.67, "band_gap_eV": 0.0, "states_at_fermi_level_per_eV_per_atom": 0.4, "unenhanced_sommerfeld_coefficient_mJ_per_K2_per_mol_of_atoms": 0.95, "density_g_per_cm3": 10.57, "volume_Å3_per_atom": 22.06, "magnetic_order": "none", "formation_energy_with_spin_orbit_eV_per_atom": -0.077, "band_gap_with_spin_orbit_eV": 0.0, "states_at_fermi_level_with_spin_orbit_per_eV_per_atom": 0.41, "dimensions_of_bonding": 3, "is_polar": false, "nearest_neighbours_Å": {"Ta–Ta": 2.83, "Ta–Sn": 2.88, "Sb–Sb": 2.9}, "neighbours": {"Ta": "2 Ta at 2.83 Å, 4 Sn (2 at 2.88 and 2 at 2.97 Å) and 4 Sb (2 at 2.94 and 2 at 2.98 Å)", "Sn": "4 Ta (2 at 2.88 and 2 at 2.97 Å), 3 Sn (2 at 3.19 and 1 at 3.33 Å) and 6 Sb (4 at 3.54 and 2 at 3.57 Å)", "Sb": "3 Sb (1 at 2.90 and 2 at 3.44 Å), 4 Ta (2 at 2.94 and 2 at 2.98 Å) and 6 Sn (4 at 3.54 and 2 at 3.57 Å)"}, "lowest_mixture_of_other_formulas": [{"formula": "Ta5Sb4", "space_group": "I4/m", "share_of_atoms": 0.5, "formation_energy_eV_per_atom": -0.208, "structure_is_from": "the Materials Project"}, {"formula": "Sn", "share_of_atoms": 0.333}, {"formula": "TaSb2", "space_group": "C2/m", "share_of_atoms": 0.167, "formation_energy_eV_per_atom": -0.18, "structure_is_from": "the Materials Project"}], "energy_above_that_mixture_meV_per_atom": 55}, "notes_on_the_results": {"notes": ["No lower state came from starting with parallel spins."]}, "run_times": {"relaxation_and_ground_state": ["The learned potential PET-MAD, first guess at the structure, which DFT may not use (12 atoms): 13 s on 4 vCPUs (Intel Xeon).", "r²SCAN single point, 3 runs (12 atoms): from 10 s (160 k-points, light settings) to 22 s (324 k-points) on 4 vCPUs (AMD EPYC), summing to 53 s.", "r²SCAN single point, 2 runs (12 atoms, 160 k-points, spin-polarised, light settings): 10 s each on 16 vCPUs (AMD EPYC).", "r²SCAN relaxation (12 atoms, 160 k-points, 6 steps): 13 s on 16 vCPUs (AMD EPYC).", "r²SCAN single point with band energies (12 atoms, 160 k-points, bands at 147 k-points): 13 s on 16 vCPUs (AMD EPYC).", "r²SCAN single point with density of states (12 atoms, 81 k-points, 648-point k-mesh for the density of states): 14 s on 16 vCPUs (AMD EPYC).", "r²SCAN+SOC single point with density of states (12 atoms, 81 k-points, 648-point k-mesh for the density of states): 33 s on 16 vCPUs (AMD EPYC).", "Together these used 29 vCPU-minutes."]}}